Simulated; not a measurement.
{"formula": "TlMnTc2O8", "space_group": "C2/m", "property": "relaxed structure and formation energy", "method": {"name": "r²SCAN", "program": "our DFT code", "known_error": "On oxides and halides in our tests, it missed measured formation enthalpies by 0.07 eV per atom and volumes by 1% on average. Its competing phases and elements may have used any of our builds. Put on one zero, their energies agreed within 0.13 meV per atom in nine of ten, but about one magnetic run in fifty ended in another state."}, "notes": ["A learned potential took the relaxation's first steps, and DFT finished it. No distortion of lower symmetry was looked for, except any that an order of spins or orbitals brings, so the crystal may be unstable against one.", "The values with spin–orbit coupling rest on a further run, with no atom moved and the spins started along c. All the others leave it out. In our tests on six compounds, our DFT code and VASP differed by 0.01 eV per atom on average in the coupling's effect on the formation energy.", "The hull is built from a list of measured and predicted phases of these elements, in the same method. Most of those were relaxed by a learned potential and then loosely by DFT, which in a few left the potential's cell as it was.", "In our tests the cohesive energies of 22 transition metals missed by 0.4 eV per atom on average, and a compound carries its elements' errors in proportion.", "Without spin–orbit coupling, which lowers free atoms of Tl, Pb, Bi and Po, the cohesive energy is too high.", "The density takes Tc's mass number as 98.", "The states at the Fermi level are averaged over about 0.1 eV.", "A label such as O1 counts that element's sites, in the structure's order.", "Our list of phases has no other structure of this formula, so none was compared.", "Technetium has no stable isotope, so this crystal is radioactive.", "Without a U, r²SCAN can turn an insulating oxide or halide with moments into a metal.", "r²SCAN can give a metal moments that are too large, or that the real one lacks, and can choose the wrong order."], "values": {"formation_energy_eV_per_atom": -1.55, "energy_above_hull_meV_per_atom": 102, "cohesive_energy_eV_per_atom": 4.93, "band_gap_eV": 0.0, "states_at_fermi_level_per_eV_per_atom": 0.41, "unenhanced_sommerfeld_coefficient_mJ_per_K2_per_mol_of_atoms": 0.97, "density_g_per_cm3": 4.71, "volume_Å3_per_atom": 17.14, "magnetic_order": "ferromagnetic", "kind_of_order_is_decided_in_this_method": true, "net_moment_μB_per_formula_unit": 4.0, "formation_energy_with_spin_orbit_eV_per_atom": -1.533, "band_gap_with_spin_orbit_eV": 0.0, "states_at_fermi_level_with_spin_orbit_per_eV_per_atom": 0.41, "dimensions_of_bonding": 3, "is_polar": false, "nearest_neighbours_Å": {"Tc–O": 1.72, "Mn–O": 2.02, "Tl–O": 2.87}, "neighbours": {"Tl": "10 O (4 at 2.87, 2 at 2.95 and 4 at 3.41 Å)", "Mn": "6 O (2 at 2.02 and 4 at 2.11 Å) [MnO₆ octahedron]", "Tc": "4 O (1 at 1.72, 1 at 1.74 and 2 at 1.76 Å) [TcO₄ tetrahedron]", "O1": "1 Tc at 1.74 Å and 1 Mn at 2.02 Å (Tc–O–Mn 147°)", "O2": "1 Tc at 1.72 Å and 3 Tl (1 at 2.95 and 2 at 3.41 Å)", "O3": "1 Tc at 1.76 Å, 1 Mn at 2.11 Å (Tc–O–Mn 137°) and 1 Tl at 2.87 Å"}, "shortest_distances_of_other_pairs_Å": {"Mn–Tc": 3.6, "Tl–Tc": 3.8, "Tl–Mn": 3.95}, "lowest_mixture_of_other_formulas": [{"formula": "TlTcO4", "space_group": "P2_1/c", "share_of_atoms": 0.5, "formation_energy_eV_per_atom": -1.466, "structure_is_by_analogy": true}, {"formula": "MnO2", "space_group": "P4_2/mnm", "share_of_atoms": 0.25, "formation_energy_eV_per_atom": -2.008, "structure_is_from": "the Materials Project"}, {"formula": "TcO2", "space_group": "P2_1/c", "share_of_atoms": 0.25, "formation_energy_eV_per_atom": -1.667, "structure_is_from": "the Materials Project"}], "energy_above_that_mixture_meV_per_atom": 102}, "structure": {"cell": {"a": 8.932, "b": 5.858, "c": 7.899, "beta": 95.48}, "sites": [["Tl", "2a", 0, 0, 0], ["Mn", "2c", 0, 0, 0.5], ["Tc", "4i", 0.3769, 0, 0.7127], ["O", "4i", 0.2259, 0, 0.5559], ["O", "4i", 0.3129, 0, 0.9112], ["O", "8j", 0.0163, 0.2526, 0.313]], "relaxed_in": "r²SCAN", "before_relaxation": {"source": "a calculated one from the Alexandria database", "space_group": "C2/m", "cell": {"a": 9.461, "b": 5.952, "c": 8.055, "beta": 92.41}, "sites": [["Tl", "2a", 0, 0, 0], ["Mn", "2c", 0, 0, 0.5], ["Tc", "4i", 0.3623, 0, 0.7174], ["O", "4i", 0.2169, 0, 0.5737], ["O", "4i", 0.3035, 0, 0.9198], ["O", "8j", 0.0348, 0.2539, 0.3121]]}}, "notes_on_the_results": {"notes": ["Through its 10 O, Tl shares edges with 6 Tl, 2 Mn and 4 Tc, and corners with 2 Tc. Through its 6 O, Mn shares edges with 2 Tl, and corners with 6 Tc. Through its 4 O, Tc shares edges with 2 Tl, and corners with 1 Tl and 3 Mn.", "The formation energy is relative to hcp Tl, antiferromagnetic δ-Mn (lower in r²SCAN than its usual form), hcp Tc and O₂ molecules.", "Its Fermi level lies about 0.3 eV above a gap of about 0.6 eV, with 1 electron between them for every 12 atoms."]}, "run_times": {"relaxation_and_ground_state": ["The learned potential PET-OMat, first guess at the structure, which DFT may not use (12 atoms): 14 s on 4 vCPUs (AMD EPYC).", "Our DFT code, r²SCAN single point (12 atoms, 48 k-points, spin-polarised): 11 s on 4 vCPUs (AMD EPYC).", "Our DFT code, r²SCAN single point, 20 runs (spin-polarised, light settings): from 5 s (12 atoms, 120 k-points) to 26 s (24 atoms, 72 k-points) on 16 vCPUs, summing to 4.5 min.", "Our DFT code, r²SCAN relaxation, 11 runs (spin-polarised): from 13 s (12 atoms, 480 k-points, 2 steps) to 77 s (24 atoms, 240 k-points, 2 steps) on 16 vCPUs, summing to 8.1 min.", "Our DFT code, r²SCAN single point with band energies, 2 runs (12 atoms, 480 k-points, spin-polarised): 24 s (bands at 297 k-points) and 25 s (bands at 5 k-points) on 16 vCPUs.", "Our DFT code, r²SCAN single point with density of states (12 atoms, 108 k-points, 864-point k-mesh for the density of states, spin-polarised): 15 s on 16 vCPUs (Intel Xeon).", "Our DFT code, r²SCAN+SOC single point with density of states (12 atoms, 108 k-points, 864-point k-mesh for the density of states): 63 s on 16 vCPUs (Intel Xeon).", "Together these used 3.9 vCPU-hours."]}}